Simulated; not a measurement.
{"material": "Al3Zr", "space_group": "Pm-3m (221)", "method": "Plane-wave PAW DFT in our DFT code, on a perfect, fully ordered crystal, which may really be disordered, or stable only at another pressure or temperature. The main method, r²SCAN, relaxed it at 0 K within its space group, and searched its primitive cell for a lower electronic or magnetic state. Its Fermi surface is in r²SCAN, PBEsol, LAK (the meta-GGA of Lebeda, Aschebrock and Kümmel), HSE06 and r²SCAN with spin–orbit coupling, all from that structure and any moments, with no further search. Spin–orbit coupling is left out unless it's named. The interpolated bands were cut into sheets at a row of energies, for a thermal mean at 295 K, and Chambers's formula was summed over the electrons' semiclassical orbits on them, without magnetic breakdown. Except in any section on phonons, the scattering isn't calculated. Every state is assumed to have either the same mean free path λ or the same relaxation time, whose size then cancels from the weak-field Hall coefficient.", "definitions": "The Hall tensor R is that of E = (R B) × J, and is negative for electrons. Its mean is a third of its trace. The Hall density is 1/|eR|, from that mean, and counts the carriers only for a single round pocket. ρλ is the resistivity times an equal path, and its mean is that of the mean conductivity. The Hall mobility is the size of the mean R over the mean resistivity, so in an anisotropic metal it mixes directions. It's left out where the anisotropy is extreme, or puts it above the mobility for every choice of axes. The ballistic conductance is per area of the named plane. x lies along a, y in the plane of a and b, and z at right angles to both.", "tests": "Our tests, as shares of a Hall tensor's largest component (or of 0.5e-10 m³/C, if that is more), for assumed scattering: in the main method, finer meshes and sheets moved about 4,000 metals' tensors at 0 K by a median 0.3%, about one in 100 by over 10%, and the worst by 56%. Our own sum over the triangles stands in for the orbits where the usual sheets failed, where ρλ differs over tenfold between directions, or where the tensors at 0 and 295 K lie very far apart. In PBEsol, VASP with BoltzTraP2 repeated 131 cells of up to 8 atoms within a median 2.5% for equal paths and 5% for equal times, though a tenth were over about 20% off, and the worst 73%. The finer settings moved the mean transverse magnetoresistance at 100 T nm by a median 0.3% of itself and up to 20%, where it's over 0.001%. HSE06's k-mesh is twice as coarse as the others', and neither it nor the phonons' meshes were tested.", "lab_check": "Our Hall coefficients missed their lab check, which was fixed beforehand for equal paths. In 15 nonmagnetic compounds at room temperature, two of them silicides and none an aluminide, the main method's differed from the measured ones by a median 59%, with one sign wrong, and 5 of 14 elements' signs were wrong too. For equal times the compounds' differed by 57%, with no sign wrong. With the phonons' own scattering they differed by 39%, with no sign wrong, in the 14 that gave a value. Most of the measurements are of films or were read off figures, and three doubtful ones were left out. Other studies of three of our worst misses, which we looked for only afterwards, differ from those used by up to tenfold and lie nearer to ours, so these figures may overstate our errors up to twofold.", "series": ["The Al–Zr system: Hall coefficients", "Crystals in Pm-3m with 3 Al and 1 X in the primitive cell: Hall coefficients", "Crystals in Pm-3m with 1 Zr and 3 X in the primitive cell: Hall coefficients"], "with_the_phonons'_scattering": {"method": "The linearised Boltzmann equation was solved at 295 K, at each functional's own 0 K lattice and without spin–orbit coupling, with harmonic phonons and their couplings from density-functional perturbation theory. It leaves out thermal expansion, anharmonicity, defects and all other scattering. The mean free path is ρλ over the resistivity, averaged over three axes.", "by_method": {"r²SCAN": {"Hall_coefficient_1e-10_m3_C": -1.12, "resistivity_uohm_cm": 9.82, "mean_free_path_nm": 9.9, "Hall_mobility_cm2_V_s": 11.0, "cell_lengths_A": [4.086, 4.086, 4.086]}, "PBEsol": {"Hall_coefficient_1e-10_m3_C": -1.26, "resistivity_uohm_cm": 9.13, "mean_free_path_nm": 10.4, "Hall_mobility_cm2_V_s": 14.0, "cell_lengths_A": [4.072, 4.072, 4.072]}, "RPBE": {"Hall_coefficient_1e-10_m3_C": -1.46, "resistivity_uohm_cm": 10.3, "mean_free_path_nm": 9.4, "Hall_mobility_cm2_V_s": 14.0, "cell_lengths_A": [4.132, 4.132, 4.132]}}, "the_resistivity's_lab_check": "This method missed its lab check. At room temperature the main method differed from the measured phonon-limited resistivities of 10 compounds by a factor of 1.6 on average (7 too low). Studies of one compound can differ by 70%. It differed from 16 less certain values, most of which include defects' resistance, by a factor of 1.9 on average (15 too low)."}, "Hall_coefficient_at_295_K_for_assumed_scattering_1e-10_m3_C": {"r²SCAN": {"equal_mean_free_paths": -2.42, "equal_relaxation_times": -2.13}, "PBEsol": {"equal_mean_free_paths": -2.42, "equal_relaxation_times": -2.11}, "LAK": {"equal_mean_free_paths": -2.46, "equal_relaxation_times": -2.17}, "HSE06": {"equal_mean_free_paths": -2.45, "equal_relaxation_times": -2.12}, "r²SCAN with spin–orbit coupling": {"equal_mean_free_paths": -2.43, "equal_relaxation_times": -2.15}}, "its_mean_for_equal_paths": {"sign": "All 5 methods with a value have it negative, though they share that assumption.", "range_across_methods_1e-10_m3_C": 0.04, "as_percent_of_their_mean_size": 1.6}, "from_that_mean": {"r²SCAN": {"sign": "as of electrons", "Hall_density_1e22_per_cm3": 2.58, "Hall_density_per_atom": 0.44, "Hall_mobility_for_each_nm_of_path_cm2_V_s": 2.49}, "PBEsol": {"sign": "as of electrons", "Hall_density_1e22_per_cm3": 2.58, "Hall_density_per_atom": 0.441, "Hall_mobility_for_each_nm_of_path_cm2_V_s": 2.53}, "LAK": {"sign": "as of electrons", "Hall_density_1e22_per_cm3": 2.54, "Hall_density_per_atom": 0.433, "Hall_mobility_for_each_nm_of_path_cm2_V_s": 2.51}, "HSE06": {"sign": "as of electrons", "Hall_density_1e22_per_cm3": 2.54, "Hall_density_per_atom": 0.434, "Hall_mobility_for_each_nm_of_path_cm2_V_s": 2.5}, "r²SCAN with spin–orbit coupling": {"sign": "as of electrons", "Hall_density_1e22_per_cm3": 2.57, "Hall_density_per_atom": 0.438, "Hall_mobility_for_each_nm_of_path_cm2_V_s": 2.49}}, "by_band_in_r²SCAN_for_equal_paths": {"about": "The bands near the Fermi level, upwards in energy, but for those with next to no part. Two that a screw axis sticks together on a face of the zone count as one.", "bands": [{"percent_of_the_conductivity": 7.0, "part_of_the_mean_Hall_coefficient_1e-10_m3_C": 0.661}, {"percent_of_the_conductivity": 82.7, "part_of_the_mean_Hall_coefficient_1e-10_m3_C": -1.59}, {"percent_of_the_conductivity": 10.3, "part_of_the_mean_Hall_coefficient_1e-10_m3_C": -1.49}]}, "magnetoresistance": {"about": "The rise of the resistivity in a field, in % and to no finer than 0.001, for equal paths. It depends only on the field times the path. A mean is over fields and currents along x, y and z. These values have no lab check.", "transverse_mean": {"r²SCAN": {"100 T nm": 1.0, "1000 T nm": 32.0}, "PBEsol": {"100 T nm": 1.0, "1000 T nm": 32.0}, "LAK": {"100 T nm": 1.1, "1000 T nm": 32.0}, "HSE06": {"100 T nm": 1.1, "1000 T nm": 32.0}, "r²SCAN with spin–orbit coupling": {"100 T nm": 1.0, "1000 T nm": 32.0}}, "longitudinal_mean": {"r²SCAN": {"100 T nm": 0.59, "1000 T nm": 12.0}, "PBEsol": {"100 T nm": 0.59, "1000 T nm": 13.0}, "LAK": {"100 T nm": 0.59, "1000 T nm": 11.0}, "HSE06": {"100 T nm": 0.58, "1000 T nm": 11.0}, "r²SCAN with spin–orbit coupling": {"100 T nm": 0.56, "1000 T nm": 12.0}}}, "Fermi_surface": {"r²SCAN": {"rho_lambda_1e-16_ohm_m2": 9.72, "mean_speed_1e5_m_s": 9.19, "ballistic_conductance_1e15_S_m2": {"(001)": 0.771, "(110)": 0.769, "(111)": 0.762}}, "PBEsol": {"rho_lambda_1e-16_ohm_m2": 9.53, "mean_speed_1e5_m_s": 8.7, "ballistic_conductance_1e15_S_m2": {"(001)": 0.787, "(110)": 0.785, "(111)": 0.778}}, "LAK": {"rho_lambda_1e-16_ohm_m2": 9.79, "mean_speed_1e5_m_s": 9.36, "ballistic_conductance_1e15_S_m2": {"(001)": 0.767, "(110)": 0.764, "(111)": 0.756}}, "HSE06": {"rho_lambda_1e-16_ohm_m2": 9.81, "mean_speed_1e5_m_s": 10.1, "ballistic_conductance_1e15_S_m2": {"(001)": 0.764, "(110)": 0.763, "(111)": 0.756}}, "r²SCAN with spin–orbit coupling": {"rho_lambda_1e-16_ohm_m2": 9.75, "mean_speed_1e5_m_s": 9.18, "ballistic_conductance_1e15_S_m2": {"(001)": 0.77, "(110)": 0.767, "(111)": 0.76}}}, "at_0_K": {"Hall_coefficient_1e-10_m3_C": {"r²SCAN": {"equal_mean_free_paths": -2.41, "equal_relaxation_times": -2.13}}, "largest_change_of_a_component_with_finer_meshes_and_sheets_in_r²SCAN": {"equal_mean_free_paths": {"1e-10_m3_C": 0.001, "percent_of_the_largest_component": 0.0}, "equal_relaxation_times": {"1e-10_m3_C": 0.0, "percent_of_the_largest_component": 0.0}}}, "copper_calculated_likewise": {"Hall_coefficient_at_295_K_1e-10_m3_C": {"with_the_phonons'_scattering": {"r²SCAN": -0.399, "PBEsol": -0.389, "RPBE": -0.477}, "equal_mean_free_paths": {"r²SCAN": -0.357, "PBEsol": -0.358, "LAK": -0.35, "HSE06": -0.375}, "equal_relaxation_times": {"r²SCAN": -0.452, "PBEsol": -0.453, "LAK": -0.444, "HSE06": -0.472}}, "transverse_magnetoresistance_at_100_T_nm_percent": {"r²SCAN": 0.027, "PBEsol": 0.027, "LAK": 0.027, "HSE06": 0.028}}, "structure_in_r²SCAN": {"conventional_cell": {"lengths_A": [4.0863, 4.0863, 4.0863], "angles_deg": [90.0, 90.0, 90.0]}, "primitive_vectors_A": [[4.0863, 0.0, 0.0], [0.0, 4.0863, 0.0], [0.0, 0.0, 4.0863]], "fractional_sites": [["Zr", 0.0, 0.0, 0.0], ["Al", 0.0, 0.5, 0.5], ["Al", 0.5, 0.0, 0.5], ["Al", 0.5, 0.5, 0.0]]}, "run_times": ["r²SCAN relaxation of the crystal, with a search for lower electronic states, in our DFT code (4 atoms): 18 s on 16 vCPUs (AMD EPYC).", "r²SCAN Fermi sheets at 295 K, with their orbits in a magnetic field, in our DFT code (4 atoms): 127 s on 16 vCPUs (AMD EPYC).", "r²SCAN Fermi sheets at 0 K, with their orbits in a magnetic field, in our DFT code, 2 runs (4 atoms): 14 to 15 s each on 16 vCPUs (AMD EPYC, Intel Xeon).", "PBEsol Fermi sheets at 295 K, with their orbits in a magnetic field, in our DFT code (4 atoms): 210 s on 16 vCPUs (Intel Xeon).", "LAK Fermi sheets at 295 K, with their orbits in a magnetic field, in our DFT code (4 atoms): 95 s on 16 vCPUs (AMD EPYC).", "HSE06 Fermi sheets at 295 K, with their orbits in a magnetic field, in our DFT code (4 atoms): 61 s on 16 vCPUs (AMD EPYC).", "r²SCAN with spin–orbit coupling Fermi sheets at 295 K, with their orbits in a magnetic field, in our DFT code (4 atoms): 62 s on 16 vCPUs (AMD EPYC).", "r²SCAN phonons and their Hall coefficient, in our DFT code (4 atoms): 716 s on 32 vCPUs (AMD EPYC 9755).", "PBEsol relaxation of the crystal, with a search for lower electronic states, in our DFT code (4 atoms): 14 s on 32 vCPUs (AMD EPYC).", "PBEsol phonons and their Hall coefficient, in our DFT code (4 atoms): 428 s on 32 vCPUs (AMD EPYC 9755).", "RPBE relaxation of the crystal, with a search for lower electronic states, in our DFT code (4 atoms): 15 s on 32 vCPUs (AMD EPYC).", "RPBE phonons and their Hall coefficient, in our DFT code (4 atoms): 277 s on 32 vCPUs (AMD EPYC 9755)."]}